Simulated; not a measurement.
{"fragment": "CCCCC", "formula": "C5", "face": "θ-CuAl₂(001)", "about": "Part of a network of reactions for the thermal atomic layer deposition of CuAl2 on itself. The slab was cut from the crystal at rev-vdW-DF2's lattice (a = 6.044, c = 4.870 Å), and is 7.1 Å thick, with its lowest 55% of atoms held and Al outermost. In rev-vdW-DF2 it had the lowest surface energy of 29 endings of 9 low-index faces that aren't polar, each in its smallest cell, at chemical potentials midway between those of the film's equilibria with its two neighbouring solids. In rev-vdW-DF2's tests of this slab with Cl, CO and an adatom, a finer k-mesh than the energies' moved an energy of adsorption by up to 0.07 eV (5.8%), a wider cell (where the site was the same) by 0.02 eV (1.8%), and more held layers by 0.10 eV (8.0%), where the percentages are of those energies' mean size. The film is taken to be this form of the crystal, though it may grow in another, or be amorphous.", "method": "Plane-wave PAW DFT. rev-vdW-DF2 made the structures and vibrations, from starts that learned potentials proposed, and r²SCAN+rVV10, optB88-vdW and RPBE are single points on those structures. optB88-vdW is close kin to rev-vdW-DF2, so their agreement shows little, and RPBE has no dispersion, so it binds large fragments too weakly. A star marks what is adsorbed. Each fragment is alone in its cell on a clean face, where a film that grows is crowded and rough. Energies are electronic, with no zero-point energy unless they say so. The slab is Al64Cu24, with its lowest 48 atoms held, in a cell of 1.46 nm² by 22.5 Å, with a dipole correction. Its k-mesh is 3×3 for structures and 3×3 for energies, which are extrapolated from a Gaussian smearing of 0.2 eV. Each energy had a search for lower electronic states. rev-vdW-DF2's also tested for a magnet, and the other methods have spin only where it found one. Free molecules and solids were relaxed in rev-vdW-DF2 too, in cells and meshes of their own, and each method has one cutoff for them and the slab. Atoms count as bonded within 1.22 times the sum of their covalent radii plus 0.1 Å, and hollows of different stacking aren't told apart. Wavenumbers are with the slab held still, so by the reduced mass the stretch of a bond to one of its atoms is too low, by up to about half where that atom is much the lighter.", "search": "The learned potential PET-MAD relaxed 112 starts, which were made by docking it at random sites. It then tried 96 changes to the lowest. Another learned potential relaxed 144 more starts. DFT relaxed 2 of the proposed structures.", "known_errors": ["Against 9 binding energies of H, O and small molecules on Ru, Rh and Ir, derived from measurements, the mean absolute error was 0.33 eV (29% of the mean size) in rev-vdW-DF2, 0.49 (43%) in r²SCAN+rVV10, 0.33 (29%) in optB88-vdW and 0.29 (25%) in RPBE. In rev-vdW-DF2, all of them were too strong. RPBE's error is mostly that of NH₃ and two alkanes, which it binds too weakly or not at all. In rev-vdW-DF2, 7 differences between them of over 0.2 eV (0.61 on average) were 25% off, and 100% had the right sign. So rev-vdW-DF2 missed our pass mark (0.2 eV and 25%, with differences under 50% off and 85% right in sign). Trends between faces are barely tested. No measured case had a halogen, a precursor or a large ligand, or was on Mo or a compound.", "No measured case had B, Si, P, a bare cluster or a C–C scission, and the error in an energy of formation grows with each atom.", "A random 75 early fragments were searched again, about three times as hard and from another seed. In rev-vdW-DF2 that found a state over 0.1 eV lower (3% of a mean formation energy) in 6 of them, by at most 0.8 eV. The larger ones among them had had about 50 to 65 starts on PET-MAD, where later ones have 112."], "formation_energy_eV": {"reaction": "5 CH4(g) → CCCCC* + 10 H2(g)", "rev-vdW-DF2": 8.69, "r²SCAN+rVV10": 9.53, "optB88-vdW": 8.45, "RPBE": 9.78, "range": "1.33 eV, 15% of their mean size (1.08 eV without RPBE)", "signs": "agree"}, "formation_energy_per_atom_eV": {"rev-vdW-DF2": 1.74, "r²SCAN+rVV10": 1.91, "optB88-vdW": 1.69, "RPBE": 1.96}, "in_rev-vdW-DF2": {"bonded": "C to 3 Al (×2); C to 1 Al (×2)", "bonds_to_the_slab_Å": {"C1–Al(s)": [2.08, 2.09, 2.1], "C2–Al(s)": [2.54], "C4–Al(s)": [2.23], "C5–Al(s)": [2.01, 2.14, 2.17]}, "own_bonds_Å": {"C1–C2": 1.33, "C2–C3": 1.3, "C3–C4": 1.3, "C4–C5": 1.33}, "bader_charge_e": -3.48, "bader_charges_e": {"C1": -1.41, "C2": -0.3, "C3": -0.03, "C4": -0.41, "C5": -1.32}, "work_function_eV": {"clean": 4.06, "with_it": 4.23}, "largest_move_of_a_slab_atom_Å": 0.75, "wavenumbers_cm-1": "124 200 219 259 333 342 368 445 454 463 473 885 1304 1740 1823", "poses_and_their_eV_above_it_on_the_structures_mesh": [["C to 3 Al (×2); C to 1 Al (×2)", 0.0], ["C to 2 Al; C to 1 Al; C to 3 Al", 0.14]], "structure_Å": "C1 0.00 0.00 1.31; C2 -0.72 -0.92 1.95; C3 -1.52 -1.88 2.29; C4 -2.29 -2.89 1.98; C5 -2.89 -3.89 1.34; Al(s) 0.71 -1.39 -0.10; Al(s) 1.38 1.30 0.45; Al(s) -1.42 0.81 0.02; Al(s) -2.42 -2.48 -0.21; Al(s) -4.43 -4.57 0.24; Al(s) -1.54 -5.23 0.29"}, "doubts": ["Some of these results are doubtful; see the notes after them."], "notes_on_the_results": {"doubts": ["It moves distant atoms of the slab by up to 0.49 Å, so its energy may include a change of the face itself."]}, "run_times": ["a search for a fragment's poses with the learned potential PET-MAD (93 atoms): 631 s on 16 vCPUs (AMD EPYC).", "relaxations with a learned potential, and not DFT (93 atoms): 20 s on one shared H100.", "rev-vdW-DF2 relaxation of a slab, 3 runs (88 to 93 atoms): 45 to 149 s each on 16 vCPUs (AMD EPYC).", "rev-vdW-DF2 single point on a slab, with a search for lower electronic states, 3 runs (88 to 93 atoms): 23 to 291 s each on 16 vCPUs (AMD EPYC).", "r²SCAN+rVV10 single point on a slab, with a search for lower electronic states, 2 runs (88 to 93 atoms): 96 to 234 s each on 16 vCPUs (AMD EPYC).", "optB88-vdW single point on a slab, with a search for lower electronic states, 2 runs (88 to 93 atoms): 29 to 85 s each on 16 vCPUs (AMD EPYC).", "RPBE single point on a slab, with a search for lower electronic states, 2 runs (88 to 93 atoms): 28 to 54 s each on 16 vCPUs (AMD EPYC).", "rev-vdW-DF2 force constants of an adsorbate by finite differences in the DFT code (93 atoms): 943 s on 16 vCPUs (AMD EPYC)."]}